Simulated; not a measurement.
{"material": "amorphous Si₈₄La₁₆ oxynitride with 79% N", "family": "silicate glasses and oxynitrides", "design": {"base": "Si", "second": "La", "second_percent": 16, "third": null, "third_percent": 0, "fourth": null, "fourth_percent": 0, "nitrogen": 79}, "nominal_atomic_percent": {"La": 6.73, "N": 45.76, "O": 12.16, "Si": 35.35}, "method": "One cell of this glass, which learned potentials quenched from the melt and DFT then relaxed. One cell's values scatter about the glass's. Springs kept the hot anions from pairing. So fast a quench leaves more disorder than a real glass has, and the composition may really crystallise or unmix. VASP then calculated the cells in r²SCAN+rVV10 at one k-point, without spin. A cell counts as relaxed if no force is over 0.15 eV/Å. A learned potential proposes how the ions follow a strain or a field, and directions in which it slides are pinned. That can leave one cell's modulus a fifth too high. The moduli are Voigt's averages, an upper bound. Neighbours are counted within 1.32 times the cation's usual distance to its three nearest anions, and their means are over the cations. The mean bond length averages each kind of bond's median. The formation energy is from the elements' crystals and molecules, whose runs had their own cutoff and k-meshes, with no correction. ε∞ and the Born charges are plain r²SCAN's. The spectrum is VASP's r²SCAN+U, with a U of 3 eV on La's 4f shell, in Dudarev's form. It is of independent electrons on a 2×2×2 mesh, with the empty bands raised by HSE06's shift from r²SCAN+U's levels. Tauc's line is fitted where α is 30,000 to 200,000 per cm, and no gap is given where it ends well below the cells' lowest transitions. The index is at 633 nm, from ε∞ in a finite field, with that spectrum's dispersion.", "check_against_measurements": {"summary": "Against measurements on dense films and bulk glasses of oxides and oxynitrides, this method's mean error, and its root-mean-square error in a change, were: density 1% low and 5% (45 cases); Young's modulus 18% low and 21% (29 cases); index 1% high and 3% (34 cases); dielectric constant κ 3% low and 37% (76 cases); Tauc gap 13% low and 23% (31 cases, and 1 with no value). Over amorphous materials of all sorts, they were 1% high and 2% for 50 bond lengths, and 1% high and 13% for 53 coordination numbers. No formation energy or thermal conductivity was compared. Those cases had no U on La, so the Tauc gap and the index with it haven't been compared with measurements.", "properties": {"density": {"bar": "met", "least_change_taken_as_resolved": "12%"}, "Young's modulus": {"bar": "missed, with an error in a change of 21% (23% among films), against a bar of 11% and 64% for predicting no change", "least_change_taken_as_resolved": "26%"}, "refractive index": {"bar": "missed, with an error in a change of 4.1% among films, against a bar of 3.5% and 19% for predicting no change", "least_change_taken_as_resolved": "7%"}, "dielectric constant κ": {"bar": "missed, with an error in a change of 37% (45% among films), against a bar of 15% and 90% for predicting no change", "least_change_taken_as_resolved": "45%"}, "Tauc gap": {"bar": "missed, with an error in a change of 23%, against a bar of 9% and 39% for predicting no change", "least_change_taken_as_resolved": "26%"}, "mean bond length": {"bar": "missed, with an error in a change of 2.7% among films, against a bar of 2% and 22% for predicting no change", "least_change_taken_as_resolved": "4%"}, "mean coordination number": {"bar": "missed, with an error in a change of 13% (15% among films), against a bar of 10% and 69% for predicting no change", "least_change_taken_as_resolved": "17%"}}}, "atoms_in_the_cell": {"La": 7, "N": 47, "O": 12, "Si": 36}, "density_g_per_cm3": 3.778, "youngs_modulus_gpa": 168.052, "mean_coordination": 4.419, "mean_bond_length_angstrom": 1.93, "formation_energy_ev_per_atom": -1.571, "static_dielectric_constant": 13.135, "refractive_index": 2.057, "tauc_gap_ev": 3.978, "bulk_modulus_gpa": 129.414, "shear_modulus_gpa": 65.463, "electronic_dielectric_constant": 4.091, "hse06_gap_between_levels_at_gamma_ev": 3.723, "failures": [], "structure_from_the_learned_potential": {"cubic_cell_side_angstrom": 10.764, "positions_angstrom": {"La": [[8.575, 8.442, 0.847], [1.325, 4.176, 10.75], [7.87, 7.056, 5.01], [0.654, 6.445, 3.683], [4.229, 9.532, 9.984], [1.64, 0.721, 4.523], [0.234, 8.688, 7.841]], "N": [[7.101, 7.277, 2.397], [4.853, 1.195, 2.236], [0.26, 3.51, 6.415], [6.728, 0.413, 8.534], [2.796, 2.77, 1.675], [1.733, 2.87, 8.858], [6.026, 2.006, 0.082], [8.674, 10.102, 7.394], [1.234, 0.039, 8.631], [7.211, 4.486, 1.021], [2.538, 1.607, 6.581], [4.918, 5.634, 2.217], [4.999, 4.876, 5.02], [6.635, 10.194, 0.559], [0.671, 1.571, 0.187], [8.669, 1.085, 9.988], [8.782, 2.333, 7.4], [7.171, 4.41, 6.45], [9.724, 4.536, 10.475], [9.127, 2.624, 4.441], [2.585, 5.763, 8.962], [8.059, 6.756, 9.898], [6.995, 3.791, 8.924], [3.155, 1.027, 10.685], [6.134, 9.031, 6.143], [6.259, 8.478, 8.739], [4.828, 0.575, 5.112], [9.404, 5.234, 7.889], [5.051, 6.543, 10.298], [4.462, 8.316, 1.538], [2.456, 6.412, 0.735], [0.886, 3.134, 3.495], [6.37, 2.606, 4.188], [0.084, 6.98, 9.766], [2.734, 4.391, 6.619], [0.959, 6.439, 6.667], [3.645, 7.232, 6.771], [6.163, 9.709, 3.313], [4.951, 2.781, 6.824], [4.874, 7.457, 4.246], [4.528, 3.884, 10.471], [4.027, 10.665, 7.754], [1.543, 10.705, 2.277], [3.533, 2.774, 4.289], [7.725, 0.304, 5.092], [2.646, 5.301, 3.597], [9.417, 2.581, 1.621]], "O": [[7.226, 5.087, 3.713], [9.654, 4.807, 2.51], [9.438, 8.654, 5.449], [10.183, 10.476, 3.914], [7.597, 1.004, 2.537], [10.578, 8.371, 2.364], [9.729, 5.674, 5.188], [10.338, 0.784, 6.013], [1.767, 9.753, 6.232], [2.264, 8.426, 9.442], [9.765, 10.563, 1.272], [4.993, 5.21, 8.066]], "Si": [[4.307, 1.194, 6.711], [3.944, 3.73, 5.7], [2.465, 3.609, 3.189], [6.189, 10.282, 4.923], [2.353, 0.001, 7.38], [1.699, 1.34, 9.571], [9.784, 1.304, 0.524], [4.304, 2.199, 0.691], [6.92, 9.633, 7.733], [5.895, 3.959, 7.595], [6.631, 5.606, 2.2], [5.58, 8.203, 2.766], [4.254, 5.832, 3.796], [4.104, 6.745, 1.062], [2.538, 6.033, 7.193], [8.918, 4.145, 1.082], [6.277, 3.648, 10.508], [6.262, 0.164, 2.055], [8.409, 0.875, 8.259], [9.827, 2.354, 6.038], [1.997, 1.196, 1.258], [7.775, 1.65, 4.012], [6.531, 4.134, 4.867], [1.781, 3.078, 7.208], [9.531, 5.914, 9.528], [10.063, 3.229, 3.105], [10.545, 5.231, 6.571], [9.235, 10.298, 5.531], [4.725, 7.962, 5.882], [6.945, 0.718, 10.251], [4.864, 1.802, 3.833], [1.81, 6.992, 10.012], [6.485, 7.101, 9.562], [0.017, 9.99, 2.465], [4.165, 5.27, 9.495], [8.276, 3.942, 7.78]]}}, "structure_relaxed_by_dft": {"cubic_cell_side_angstrom": 10.759, "positions_angstrom": {"La": [[8.529, 8.451, 0.78], [1.312, 4.145, 0.007], [7.913, 7.066, 4.975], [0.657, 6.395, 3.537], [4.229, 9.504, 9.964], [1.637, 0.764, 4.523], [0.256, 8.655, 7.797]], "N": [[7.091, 7.278, 2.375], [4.861, 1.209, 2.239], [0.273, 3.522, 6.395], [6.726, 0.414, 8.53], [2.797, 2.754, 1.677], [1.704, 2.85, 8.862], [6.007, 2.007, 0.071], [8.688, 10.116, 7.403], [1.249, 0.017, 8.618], [7.195, 4.488, 1.007], [2.55, 1.607, 6.592], [4.914, 5.626, 2.219], [5.0, 4.865, 5.024], [6.61, 10.186, 0.558], [0.66, 1.544, 0.188], [8.656, 1.09, 9.996], [8.789, 2.343, 7.401], [7.172, 4.419, 6.454], [9.709, 4.506, 10.428], [9.135, 2.632, 4.434], [2.566, 5.745, 8.98], [8.044, 6.73, 9.885], [6.992, 3.793, 8.922], [3.145, 1.015, 10.681], [6.16, 9.016, 6.15], [6.291, 8.472, 8.743], [4.85, 0.571, 5.117], [9.399, 5.26, 7.856], [5.016, 6.562, 10.292], [4.418, 8.304, 1.569], [2.418, 6.388, 0.769], [0.874, 3.234, 3.441], [6.375, 2.609, 4.197], [0.063, 6.978, 9.774], [2.745, 4.384, 6.644], [0.973, 6.446, 6.694], [3.67, 7.227, 6.809], [6.164, 9.703, 3.314], [4.955, 2.78, 6.831], [4.886, 7.449, 4.259], [4.516, 3.881, 10.465], [4.034, 10.647, 7.747], [1.519, 10.693, 2.293], [3.52, 2.765, 4.295], [7.743, 0.297, 5.089], [2.673, 5.297, 3.606], [9.407, 2.594, 1.612]], "O": [[7.221, 5.088, 3.704], [9.618, 4.839, 2.462], [9.466, 8.649, 5.498], [10.181, 10.463, 3.933], [7.595, 1.006, 2.541], [10.509, 8.358, 2.353], [9.748, 5.662, 5.151], [10.35, 0.8, 6.015], [1.777, 9.771, 6.196], [2.264, 8.4, 9.473], [9.735, 10.563, 1.292], [5.003, 5.218, 8.075]], "Si": [[4.327, 1.187, 6.711], [3.939, 3.729, 5.707], [2.481, 3.622, 3.181], [6.207, 10.27, 4.93], [2.364, 0.001, 7.371], [1.688, 1.315, 9.564], [9.767, 1.302, 0.535], [4.294, 2.191, 0.693], [6.938, 9.631, 7.731], [5.899, 3.96, 7.593], [6.628, 5.609, 2.194], [5.575, 8.201, 2.768], [4.271, 5.83, 3.81], [4.075, 6.733, 1.079], [2.546, 6.024, 7.21], [8.898, 4.144, 1.046], [6.265, 3.647, 10.498], [6.262, 0.161, 2.057], [8.41, 0.891, 8.262], [9.832, 2.368, 6.037], [1.988, 1.179, 1.261], [7.78, 1.653, 4.019], [6.537, 4.141, 4.873], [1.778, 3.075, 7.213], [9.515, 5.907, 9.505], [10.038, 3.264, 3.09], [10.556, 5.246, 6.545], [9.254, 10.299, 5.544], [4.742, 7.955, 5.895], [6.929, 0.717, 10.248], [4.867, 1.802, 3.842], [1.779, 6.971, 10.034], [6.466, 7.059, 9.523], [10.752, 9.974, 2.475], [4.15, 5.271, 9.496], [8.279, 3.954, 7.783]]}}, "run_times": ["melt and quench on the learned potential PET-MAD-S 1.6 (with VASP's single points, to correct its pressure), 6 runs (100 to 102 atoms): 5,254 to 9,557 s each on 4 vCPUs (AMD EPYC).", "r²SCAN+rVV10 relaxation in VASP, 6 runs (100 to 102 atoms): 404 to 835 s each on 16 vCPUs (AMD EPYC, Intel Xeon).", "r²SCAN response to a field in VASP, 4 runs (100 to 102 atoms): 798 to 1,902 s each on 16 vCPUs (AMD EPYC, Intel Xeon).", "r²SCAN+rVV10 force constants in VASP, 4 runs (100 to 102 atoms): 422 to 592 s each on 16 vCPUs (AMD EPYC, Intel Xeon).", "r²SCAN+rVV10 elastic constants in VASP, 6 runs (100 to 102 atoms): 659 to 1,304 s each on 16 vCPUs (AMD EPYC, Intel Xeon).", "HSE06 levels in VASP, 4 runs (100 to 102 atoms): 105 to 202 s each on 16 vCPUs (AMD EPYC, Intel Xeon).", "r²SCAN+U levels in VASP, 4 runs (100 to 102 atoms): 126 to 175 s each on 4 vCPUs (AMD EPYC, Intel Xeon).", "r²SCAN+U optical spectrum in VASP, 4 runs (100 to 102 atoms): 425 to 826 s each on 16 vCPUs (AMD EPYC)."]}